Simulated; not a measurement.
{"formula": "YCr2MoO6", "space_group": "R3", "property": "refractive index and optical absorption", "method": {"name": "r²SCAN+U by independent particles, moved to HSE06's gap, without excitons, local fields, phonons or spin–orbit coupling", "program": "our DFT code", "known_error": "We have no test on magnets, and in our tests on 54 other crystals with direct gaps over 1.2 eV, it missed the refractive index measured below the gap by 3% on average."}, "notes": ["In a magnet one shift for all transitions is crude, and those within an ion's own shell, which colour many such crystals, are missing.", "The onsets share the error of HSE06's gap. In our tests on 44 magnetic insulators of 3d metals, HSE06 missed the measured gap, mostly an edge of absorption, by 0.7 eV on average, and was usually too wide.", "Coordinates of k are in the reciprocal axes of the conventional cell.", "The remaining notes are on the crystal's structure and ground state.", "In r²SCAN+U, our DFT code puts Mo₂O₃, of which our lists have no measured sample, 0.2 eV per Mo below a mixture of Mo and MoO₂, with the metal at its fitted energy. VASP, whose U acts on other orbitals, puts it 0.1 eV above. So the energy of a reaction in which trivalent Mo changes its valence is unsure by a few tenths of an eV per Mo, which can bear on the energy above the hull.", "The gap in r²SCAN+U may be too narrow, but a U on Mo or W can also open a gap in a crystal that is really a metal.", "r²SCAN+U can choose the wrong magnetic order, or give one to a crystal that really has none."], "caution": "Some of these results are doubtful; see the notes after them.", "structure": {"cell": {"a": 5.306, "c": 13.758}, "sites": [["Y", "3a", 0, 0, 0], ["Cr", "3a", 0, 0, 0.2168], ["Cr", "3a", 0, 0, 0.7237], ["Mo", "3a", 0, 0, 0.5196], ["O", "9b", 0.0521, 0.3461, 0.7934], ["O", "9b", 0.0736, 0.7229, 0.291]], "relaxed_in": "r²SCAN+U (U = 1 eV on Cr and 2.7 eV on Mo)", "starting_structure": "a calculated one from the Alexandria database"}, "values": {"refractive_index_at_long_wavelengths": 2.22, "electronic_permittivity": 4.93, "refractive_index_at_589_nm": 2.3, "refractive_index_at_589_nm_by_polarisation": {"across c": 2.3, "along c": 2.29}, "birefringence_at_long_wavelengths": 0.019, "birefringence_at_589_nm": 0.017, "abbe_number": null, "onset_of_direct_absorption_at_1_per_μm_eV": 3.58, "onset_above_band_gap_eV": 1.07, "onset_of_direct_absorption_at_10_per_μm_eV": 4.03, "direct_absorption_at_589_nm_per_μm": 0, "efficiency_of_an_ideal_solar_cell_0.5_μm_thick_by_direct_absorption_percent": 0.6}, "ground_state": {"method": "r²SCAN+U", "program": "our DFT code", "energy_above_hull_meV_per_atom": 78, "magnetic_order": "ferrimagnetic"}, "notes_on_the_results": {"notes": ["Every transition is moved up by 0.80 eV, which makes the least direct gap 3.55 eV, as in HSE06. The band gap in HSE06 is 2.50 eV, and without a phonon or the flip of a spin nothing is absorbed between the two.", "The transition across r²SCAN+U's least direct gap, at a point near k = (0, 0.43, 0.86), is weak: its Kane energy 2|p|²/m is 0.02 eV, as a mean over polarisations (0.02 across c and 0.04 along c). The first transition at that point whose mean Kane energy is 1 eV or more lies 2.80 eV higher.", "Up to 11 eV, the mean ε₂, smoothed by 0.1 eV, has peaks of 3.6 at 4.6 eV and 6.3 at 7.9 eV.", "The mean index rises by 0.0626 from 656 to 486 nm, for an Abbe number of 20.7, which doesn't count, since with the flip of a spin the crystal could absorb some of that light across its band gap.", "Sunlight (AM1.5G) offers 6.2 mA/cm² above the band gap of 2.50 eV, of which a film 500 nm thick on a mirror, with no reflection at its front, absorbs 0.3 by direct transitions. With only the radiative loss of a perfect absorber with that gap, a film's efficiency would be 0.6%.", "HSE06 can hold up moments and open a false gap in a compound of a 4d or 5d metal that is really a metal, as many ruthenates and molybdates are."]}, "run_times": {"this_property": ["Our DFT code, HSE06 single point with band energies (10 atoms, 4×4×4 k-mesh, bands at 3 k-points, spin-polarised): 31 s on 16 vCPUs (AMD EPYC).", "Our DFT code, PBEsol+U single point (10 atoms, 3×3×3 k-mesh, spin-polarised): 6 s on 4 vCPUs (AMD EPYC).", "Our DFT code, HSE06 single point (10 atoms, 4×4×4 k-mesh, spin-polarised): 17 s on 16 vCPUs (AMD EPYC).", "Our DFT code, r²SCAN+U single point with independent-particle optics (10 atoms, 7×7×7 k-mesh, 93 bands, k·p interpolation between the k-points, spin-polarised): 1.7 min on 4 vCPUs (AMD EPYC).", "Our DFT code, r²SCAN+U single point with independent-particle optics (10 atoms, 7×7×7 k-mesh, 1 k-point for the optics, 36 empty bands, spin-polarised): 73 s on 4 vCPUs (AMD EPYC).", "Together these used 25 vCPU-minutes."]}}